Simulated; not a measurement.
{"series": "A free film of a compound in the phase tetragonal (P4₂/nmc) with (101) faces, 6 layers of cations thick, in a 1×2 cell, at its crystal's own lattice, bare, doped with 1 × (2 La for the host's cation and 1 O vacancy) in the cell", "what_changes": "the compound", "about": "These values are gathered from the members' own records, and the series may have further members that aren't given here. A pair of members is compared in the methods that have both. The methods disagree on it if two put it in opposite orders, each by more than any stated margin, and it's otherwise too close to tell if one is within that margin. Signs are counted likewise. A percentage is null where the mean size is within the margin. Agreement between methods doesn't show that they're right.", "quantities": [{"quantity": "the segregation energy from the middle to the top layer, in eV for each atom of the first-named dopant", "methods_and_checks": ["Single points, in VASP unless another code is named, on r²SCAN+rVV10 structures that the learned potential PET-MAD searched, at 0 K with static nuclei. One-shot HSE06 is HSE06's energy and levels on r²SCAN+rVV10's orbitals, without self-consistency. Each member is in the lowest form that was found to keep its phase and its dopants' depth, and their sites in those needn't be alike. r²SCAN+rVV10's segregation energies, against 4 estimated from annealed surfaces (Y in ZrO2 and Al2O3, Ca in MgO and Mg in Al2O3): 143% off on average (our mark is 50%), and 3 are too large in size; 4 of 4 have the right sign. This missed our marks. Their trends across dopants, and the solution energies, are unchecked. A search with twice the effort, from another seed, found a lower form, by over 0.05 eV a cell, in 3 of 35 of the dopants' depths that keep their phase. The largest gain was 1.05 eV a cell, or 70% of their mean solution energy."], "members": [{"member": "HfO2", "note": "Its record lists doubts.", "r²SCAN+rVV10": -1.906, "r²SCAN": -1.881, "PBEsol": -1.659, "LDA": -1.656, "one-shot HSE06": -1.787}, {"member": "ZrO2", "note": "Its record lists doubts.", "r²SCAN+rVV10": -1.722, "r²SCAN": -1.698, "PBEsol": -1.53, "LDA": -1.58, "one-shot HSE06": -1.681}, {"member": "Hf0.5Zr0.5O2", "note": "Its record lists doubts.", "r²SCAN+rVV10": -1.7, "r²SCAN": -1.614, "PBEsol": -1.519, "LDA": -1.686, "one-shot HSE06": -1.587}], "agreement": {"margin": 0.03, "all methods": {"on_each_member's_sign": {"agree": 3, "disagree": 0}, "on_each_pair's_order": {"agree": 1, "disagree": 1, "too_close_to_tell": 1}}, "r²SCAN against r²SCAN+rVV10": {"on_each_member's_sign": {"agree": 3, "disagree": 0}, "on_each_pair's_order": {"agree": 2, "disagree": 0, "too_close_to_tell": 1}, "mean_difference": 0.045, "mean_absolute_difference_as_percent_of_the_mean_size": 2.5, "mean_absolute_difference_in_changes_between_members_as_percent_of_their_mean_size": 30.1}, "PBEsol against r²SCAN+rVV10": {"on_each_member's_sign": {"agree": 3, "disagree": 0}, "on_each_pair's_order": {"agree": 2, "disagree": 0, "too_close_to_tell": 1}, "mean_difference": 0.207, "mean_absolute_difference_as_percent_of_the_mean_size": 11.6, "mean_absolute_difference_in_changes_between_members_as_percent_of_their_mean_size": 32.0}, "LDA against r²SCAN+rVV10": {"on_each_member's_sign": {"agree": 3, "disagree": 0}, "on_each_pair's_order": {"agree": 1, "disagree": 0, "too_close_to_tell": 2}, "mean_difference": 0.135, "mean_absolute_difference_as_percent_of_the_mean_size": 7.6, "mean_absolute_difference_in_changes_between_members_as_percent_of_their_mean_size": 114.6}, "one-shot HSE06 against r²SCAN+rVV10": {"on_each_member's_sign": {"agree": 3, "disagree": 0}, "on_each_pair's_order": {"agree": 2, "disagree": 0, "too_close_to_tell": 1}, "mean_difference": 0.091, "mean_absolute_difference_as_percent_of_the_mean_size": 5.1, "mean_absolute_difference_in_changes_between_members_as_percent_of_their_mean_size": 37.9}}}, {"quantity": "the segregation energy from the middle to the second layer, in eV for each atom of the first-named dopant", "methods_and_checks": ["Single points, in VASP unless another code is named, on r²SCAN+rVV10 structures that the learned potential PET-MAD searched, at 0 K with static nuclei. One-shot HSE06 is HSE06's energy and levels on r²SCAN+rVV10's orbitals, without self-consistency. Each member is in the lowest form that was found to keep its phase and its dopants' depth, and their sites in those needn't be alike. r²SCAN+rVV10's segregation energies, against 4 estimated from annealed surfaces (Y in ZrO2 and Al2O3, Ca in MgO and Mg in Al2O3): 143% off on average (our mark is 50%), and 3 are too large in size; 4 of 4 have the right sign. This missed our marks. Their trends across dopants, and the solution energies, are unchecked. A search with twice the effort, from another seed, found a lower form, by over 0.05 eV a cell, in 3 of 35 of the dopants' depths that keep their phase. The largest gain was 1.05 eV a cell, or 70% of their mean solution energy."], "members": [{"member": "HfO2", "note": "Its record lists doubts.", "r²SCAN+rVV10": -0.643, "r²SCAN": -0.628, "PBEsol": -0.601, "LDA": -0.603, "one-shot HSE06": -0.592}, {"member": "ZrO2", "note": "Its record lists doubts.", "r²SCAN+rVV10": -0.717, "r²SCAN": -0.728, "PBEsol": -0.646, "LDA": -0.613, "one-shot HSE06": -0.72}, {"member": "Hf0.5Zr0.5O2", "note": "Its record lists doubts.", "r²SCAN+rVV10": -0.609, "r²SCAN": -0.559, "PBEsol": -0.562, "LDA": -0.661, "one-shot HSE06": -0.546}], "agreement": {"margin": 0.03, "all methods": {"on_each_member's_sign": {"agree": 3, "disagree": 0}, "on_each_pair's_order": {"agree": 0, "disagree": 2, "too_close_to_tell": 1}}, "r²SCAN against r²SCAN+rVV10": {"on_each_member's_sign": {"agree": 3, "disagree": 0}, "on_each_pair's_order": {"agree": 3, "disagree": 0}, "mean_difference": 0.018, "mean_absolute_difference_as_percent_of_the_mean_size": 3.9, "mean_absolute_difference_in_changes_between_members_as_percent_of_their_mean_size": 56.5}, "PBEsol against r²SCAN+rVV10": {"on_each_member's_sign": {"agree": 3, "disagree": 0}, "on_each_pair's_order": {"agree": 3, "disagree": 0}, "mean_difference": 0.0533, "mean_absolute_difference_as_percent_of_the_mean_size": 8.1, "mean_absolute_difference_in_changes_between_members_as_percent_of_their_mean_size": 26.9}, "LDA against r²SCAN+rVV10": {"on_each_member's_sign": {"agree": 3, "disagree": 0}, "on_each_pair's_order": {"agree": 0, "disagree": 2, "too_close_to_tell": 1}, "mean_difference": 0.0307, "mean_absolute_difference_as_percent_of_the_mean_size": 10.0, "mean_absolute_difference_in_changes_between_members_as_percent_of_their_mean_size": 144.4}, "one-shot HSE06 against r²SCAN+rVV10": {"on_each_member's_sign": {"agree": 3, "disagree": 0}, "on_each_pair's_order": {"agree": 3, "disagree": 0}, "mean_difference": 0.037, "mean_absolute_difference_as_percent_of_the_mean_size": 5.9, "mean_absolute_difference_in_changes_between_members_as_percent_of_their_mean_size": 61.1}}}, {"quantity": "the segregation energy from the second to the top layer, in eV for each atom of the first-named dopant", "methods_and_checks": ["Single points, in VASP unless another code is named, on r²SCAN+rVV10 structures that the learned potential PET-MAD searched, at 0 K with static nuclei. One-shot HSE06 is HSE06's energy and levels on r²SCAN+rVV10's orbitals, without self-consistency. Each member is in the lowest form that was found to keep its phase and its dopants' depth, and their sites in those needn't be alike. r²SCAN+rVV10's segregation energies, against 4 estimated from annealed surfaces (Y in ZrO2 and Al2O3, Ca in MgO and Mg in Al2O3): 143% off on average (our mark is 50%), and 3 are too large in size; 4 of 4 have the right sign. This missed our marks. Their trends across dopants, and the solution energies, are unchecked. A search with twice the effort, from another seed, found a lower form, by over 0.05 eV a cell, in 3 of 35 of the dopants' depths that keep their phase. The largest gain was 1.05 eV a cell, or 70% of their mean solution energy."], "members": [{"member": "HfO2", "note": "Its record lists doubts.", "r²SCAN+rVV10": -1.263, "r²SCAN": -1.253, "PBEsol": -1.058, "LDA": -1.053, "one-shot HSE06": -1.194}, {"member": "ZrO2", "note": "Its record lists doubts.", "r²SCAN+rVV10": -1.005, "r²SCAN": -0.97, "PBEsol": -0.884, "LDA": -0.967, "one-shot HSE06": -0.961}, {"member": "Hf0.5Zr0.5O2", "note": "Its record lists doubts.", "r²SCAN+rVV10": -1.092, "r²SCAN": -1.055, "PBEsol": -0.957, "LDA": -1.025, "one-shot HSE06": -1.041}], "agreement": {"margin": 0.03, "all methods": {"on_each_member's_sign": {"agree": 3, "disagree": 0}, "on_each_pair's_order": {"agree": 2, "disagree": 0, "too_close_to_tell": 1}}, "r²SCAN against r²SCAN+rVV10": {"on_each_member's_sign": {"agree": 3, "disagree": 0}, "on_each_pair's_order": {"agree": 3, "disagree": 0}, "mean_difference": 0.0273, "mean_absolute_difference_as_percent_of_the_mean_size": 2.4, "mean_absolute_difference_in_changes_between_members_as_percent_of_their_mean_size": 10.5}, "PBEsol against r²SCAN+rVV10": {"on_each_member's_sign": {"agree": 3, "disagree": 0}, "on_each_pair's_order": {"agree": 3, "disagree": 0}, "mean_difference": 0.154, "mean_absolute_difference_as_percent_of_the_mean_size": 13.7, "mean_absolute_difference_in_changes_between_members_as_percent_of_their_mean_size": 32.6}, "LDA against r²SCAN+rVV10": {"on_each_member's_sign": {"agree": 3, "disagree": 0}, "on_each_pair's_order": {"agree": 2, "disagree": 0, "too_close_to_tell": 1}, "mean_difference": 0.105, "mean_absolute_difference_as_percent_of_the_mean_size": 9.4, "mean_absolute_difference_in_changes_between_members_as_percent_of_their_mean_size": 66.7}, "one-shot HSE06 against r²SCAN+rVV10": {"on_each_member's_sign": {"agree": 3, "disagree": 0}, "on_each_pair's_order": {"agree": 3, "disagree": 0}, "mean_difference": 0.0547, "mean_absolute_difference_as_percent_of_the_mean_size": 4.9, "mean_absolute_difference_in_changes_between_members_as_percent_of_their_mean_size": 9.7}}}, {"quantity": "the solution energy in the middle, against the dopants' and the host's own compounds, in eV for each atom of the first-named dopant", "methods_and_checks": ["Single points, in VASP unless another code is named, on r²SCAN+rVV10 structures that the learned potential PET-MAD searched, at 0 K with static nuclei. One-shot HSE06 is HSE06's energy and levels on r²SCAN+rVV10's orbitals, without self-consistency. Each member is in the lowest form that was found to keep its phase and its dopants' depth, and their sites in those needn't be alike. r²SCAN+rVV10's segregation energies, against 4 estimated from annealed surfaces (Y in ZrO2 and Al2O3, Ca in MgO and Mg in Al2O3): 143% off on average (our mark is 50%), and 3 are too large in size; 4 of 4 have the right sign. This missed our marks. Their trends across dopants, and the solution energies, are unchecked. A search with twice the effort, from another seed, found a lower form, by over 0.05 eV a cell, in 3 of 35 of the dopants' depths that keep their phase. The largest gain was 1.05 eV a cell, or 70% of their mean solution energy."], "members": [{"member": "HfO2", "note": "Its record lists doubts.", "r²SCAN+rVV10": 0.21, "r²SCAN": 0.114, "PBEsol": 0.03, "LDA": 0.099, "one-shot HSE06": -0.02}, {"member": "ZrO2", "note": "Its record lists doubts.", "r²SCAN+rVV10": 0.381, "r²SCAN": 0.333, "PBEsol": 0.189, "LDA": 0.211, "one-shot HSE06": 0.223}, {"member": "Hf0.5Zr0.5O2", "note": "Its record lists doubts.", "r²SCAN+rVV10": 0.185, "r²SCAN": 0.084, "PBEsol": 0.038, "LDA": 0.176, "one-shot HSE06": 0.008}], "agreement": {"margin": 0.03, "all methods": {"on_each_member's_sign": {"agree": 1, "disagree": 0, "too_close_to_tell": 2}, "on_each_pair's_order": {"agree": 2, "disagree": 0, "too_close_to_tell": 1}}, "r²SCAN against r²SCAN+rVV10": {"on_each_member's_sign": {"agree": 3, "disagree": 0}, "on_each_pair's_order": {"agree": 2, "disagree": 0, "too_close_to_tell": 1}, "mean_difference": -0.0817, "mean_absolute_difference_as_percent_of_the_mean_size": 31.6, "mean_absolute_difference_in_changes_between_members_as_percent_of_their_mean_size": 27.0}, "PBEsol against r²SCAN+rVV10": {"on_each_member's_sign": {"agree": 2, "disagree": 0, "too_close_to_tell": 1}, "on_each_pair's_order": {"agree": 2, "disagree": 0, "too_close_to_tell": 1}, "mean_difference": -0.173, "mean_absolute_difference_as_percent_of_the_mean_size": 66.9, "mean_absolute_difference_in_changes_between_members_as_percent_of_their_mean_size": 23.0}, "LDA against r²SCAN+rVV10": {"on_each_member's_sign": {"agree": 3, "disagree": 0}, "on_each_pair's_order": {"agree": 2, "disagree": 0, "too_close_to_tell": 1}, "mean_difference": -0.0967, "mean_absolute_difference_as_percent_of_the_mean_size": 37.4, "mean_absolute_difference_in_changes_between_members_as_percent_of_their_mean_size": 82.1}, "one-shot HSE06 against r²SCAN+rVV10": {"on_each_member's_sign": {"agree": 1, "disagree": 0, "too_close_to_tell": 2}, "on_each_pair's_order": {"agree": 2, "disagree": 0, "too_close_to_tell": 1}, "mean_difference": -0.188, "mean_absolute_difference_as_percent_of_the_mean_size": 72.8, "mean_absolute_difference_in_changes_between_members_as_percent_of_their_mean_size": 36.7}}}, {"quantity": "the solution energy in the top layer, against the dopants' and the host's own compounds, in eV for each atom of the first-named dopant", "methods_and_checks": ["Single points, in VASP unless another code is named, on r²SCAN+rVV10 structures that the learned potential PET-MAD searched, at 0 K with static nuclei. One-shot HSE06 is HSE06's energy and levels on r²SCAN+rVV10's orbitals, without self-consistency. Each member is in the lowest form that was found to keep its phase and its dopants' depth, and their sites in those needn't be alike. r²SCAN+rVV10's segregation energies, against 4 estimated from annealed surfaces (Y in ZrO2 and Al2O3, Ca in MgO and Mg in Al2O3): 143% off on average (our mark is 50%), and 3 are too large in size; 4 of 4 have the right sign. This missed our marks. Their trends across dopants, and the solution energies, are unchecked. A search with twice the effort, from another seed, found a lower form, by over 0.05 eV a cell, in 3 of 35 of the dopants' depths that keep their phase. The largest gain was 1.05 eV a cell, or 70% of their mean solution energy."], "members": [{"member": "HfO2", "note": "Its record lists doubts.", "r²SCAN+rVV10": -1.696, "r²SCAN": -1.767, "PBEsol": -1.629, "LDA": -1.557, "one-shot HSE06": -1.806}, {"member": "ZrO2", "note": "Its record lists doubts.", "r²SCAN+rVV10": -1.341, "r²SCAN": -1.365, "PBEsol": -1.341, "LDA": -1.369, "one-shot HSE06": -1.457}, {"member": "Hf0.5Zr0.5O2", "note": "Its record lists doubts.", "r²SCAN+rVV10": -1.516, "r²SCAN": -1.531, "PBEsol": -1.481, "LDA": -1.509, "one-shot HSE06": -1.579}], "agreement": {"margin": 0.03, "all methods": {"on_each_member's_sign": {"agree": 3, "disagree": 0}, "on_each_pair's_order": {"agree": 3, "disagree": 0}}, "r²SCAN against r²SCAN+rVV10": {"on_each_member's_sign": {"agree": 3, "disagree": 0}, "on_each_pair's_order": {"agree": 3, "disagree": 0}, "mean_difference": -0.0367, "mean_absolute_difference_as_percent_of_the_mean_size": 2.4, "mean_absolute_difference_in_changes_between_members_as_percent_of_their_mean_size": 15.8}, "PBEsol against r²SCAN+rVV10": {"on_each_member's_sign": {"agree": 3, "disagree": 0}, "on_each_pair's_order": {"agree": 3, "disagree": 0}, "mean_difference": 0.034, "mean_absolute_difference_as_percent_of_the_mean_size": 2.2, "mean_absolute_difference_in_changes_between_members_as_percent_of_their_mean_size": 18.9}, "LDA against r²SCAN+rVV10": {"on_each_member's_sign": {"agree": 3, "disagree": 0}, "on_each_pair's_order": {"agree": 3, "disagree": 0}, "mean_difference": 0.0393, "mean_absolute_difference_as_percent_of_the_mean_size": 3.8, "mean_absolute_difference_in_changes_between_members_as_percent_of_their_mean_size": 47.0}, "one-shot HSE06 against r²SCAN+rVV10": {"on_each_member's_sign": {"agree": 3, "disagree": 0}, "on_each_pair's_order": {"agree": 3, "disagree": 0}, "mean_difference": -0.0963, "mean_absolute_difference_as_percent_of_the_mean_size": 6.3, "mean_absolute_difference_in_changes_between_members_as_percent_of_their_mean_size": 14.9}}}, {"quantity": "the change in the top's vacuum level over the bottom's, with the dopants in the top layer, in eV", "methods_and_checks": ["Single points, in VASP unless another code is named, on r²SCAN+rVV10 structures that the learned potential PET-MAD searched, at 0 K with static nuclei. One-shot HSE06 is HSE06's energy and levels on r²SCAN+rVV10's orbitals, without self-consistency. Each member is in the lowest form that was found to keep its phase and its dopants' depth, and their sites in those needn't be alike. It hasn't been checked against measurements. A search with twice the effort, from another seed, found a lower form, by over 0.05 eV a cell, in 3 of 35 of the dopants' depths that keep their phase. The largest gain was 1.05 eV a cell, or 70% of their mean solution energy. A doped film often has several nearly tied forms, and which is lowest can change the vacuum's step by 1 eV, or as much as its whole size."], "members": [{"member": "HfO2", "note": "Its record lists doubts.", "r²SCAN+rVV10": -0.62, "r²SCAN": -0.62, "PBEsol": -0.59, "LDA": -0.6}, {"member": "ZrO2", "note": "Its record lists doubts.", "r²SCAN+rVV10": -0.67, "r²SCAN": -0.67, "PBEsol": -0.64, "LDA": -0.65}, {"member": "Hf0.5Zr0.5O2", "note": "Its record lists doubts.", "r²SCAN+rVV10": -0.67, "r²SCAN": -0.67, "PBEsol": -0.64, "LDA": -0.65}], "agreement": {"margin": 0.05, "all methods": {"on_each_member's_sign": {"agree": 3, "disagree": 0}, "on_each_pair's_order": {"agree": 0, "disagree": 0, "too_close_to_tell": 3}}, "r²SCAN against r²SCAN+rVV10": {"on_each_member's_sign": {"agree": 3, "disagree": 0}, "on_each_pair's_order": {"agree": 0, "disagree": 0, "too_close_to_tell": 3}, "mean_difference": 0.0, "mean_absolute_difference_as_percent_of_the_mean_size": 0.0, "mean_absolute_difference_in_changes_between_members_as_percent_of_their_mean_size": null}, "PBEsol against r²SCAN+rVV10": {"on_each_member's_sign": {"agree": 3, "disagree": 0}, "on_each_pair's_order": {"agree": 0, "disagree": 0, "too_close_to_tell": 3}, "mean_difference": 0.03, "mean_absolute_difference_as_percent_of_the_mean_size": 4.6, "mean_absolute_difference_in_changes_between_members_as_percent_of_their_mean_size": null}, "LDA against r²SCAN+rVV10": {"on_each_member's_sign": {"agree": 3, "disagree": 0}, "on_each_pair's_order": {"agree": 0, "disagree": 0, "too_close_to_tell": 3}, "mean_difference": 0.02, "mean_absolute_difference_as_percent_of_the_mean_size": 3.1, "mean_absolute_difference_in_changes_between_members_as_percent_of_their_mean_size": null}}}]}